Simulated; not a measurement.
{"formula": "CaMg2Cu", "space_group": "Cmcm", "property": "plasma frequency and Fermi velocity", "method": {"name": "r²SCAN", "program": "The DFT code and BoltzTraP2 26.3.1", "known_error": "In our tests on 28 metals, its plasma frequencies missed the measured ones by 13% in the median and were mostly too high, most of all in the magnets Fe and FeSn, at 1.7 and 2.6 times the measured."}, "notes": ["BoltzTraP2 interpolated the bands from 3605 irreducible k-points. The sums over the Fermi surface are at 300 K, without spin–orbit coupling. The plasma frequency is Drude's, unscreened. All electrons are taken to have one mean free path λ, which isn't calculated. Correlations that make electrons heavier are left out."], "values": {"plasma_frequency_eV": 4.94, "rms_fermi_velocity_1e5_m_per_s": 6.5, "resistivity_times_mean_free_path_1e-16_ohm_m2": 14.3, "lowest_plasma_frequency_eV": 3.96, "highest_plasma_frequency_eV": 5.41, "resistivity_times_mean_free_path_along_best_axis_1e-16_ohm_m2": 12.1, "resistivity_times_mean_free_path_along_worst_axis_1e-16_ohm_m2": 21.0}, "structure": {"cell": {"a": 4.276, "b": 10.513, "c": 8.136}, "sites": [["Ca", "4c", 0, 0.0553, 0.25], ["Mg", "8f", 0, 0.3438, 0.0579], ["Cu", "4c", 0, 0.7683, 0.25]], "relaxed_in": "r²SCAN", "starting_structure": "a calculated one from the Open Quantum Materials Database"}, "ground_state": {"method": "r²SCAN", "program": "dft", "energy_above_hull_meV_per_atom": 11, "magnetic_order": "none"}, "notes_on_the_results": {"notes": ["The plasma frequency is 5.41 eV along a, 5.30 along c and 3.96 along b, with a root mean square of 4.94. On their own k-mesh, these sums have 0.50 states per eV and atom at the Fermi level.", "The resistivity times λ is 12.1 × 10⁻¹⁶ Ω m² along a, 12.7 along c and 21.0 along b, with a harmonic mean of 14.3."]}, "run_times": {"this_property": ["r²SCAN single point with band energies (8 atoms, 240 k-points, bands at 88 k-points): 18 s on 4 vCPUs (AMD EPYC).", "r²SCAN single point with band energies, 9 runs (8 atoms, 240 k-points): from 10 s (bands at 320 k-points) to 24 s (bands at 1,802 k-points) on 16 vCPUs (AMD EPYC), summing to 2.6 min.", "BoltzTraP2, band interpolation and Boltzmann transport, 4 runs (8 atoms, 6 bands): from 10 s (200 irreducible k-points) to 30 s (1,328 irreducible k-points) on 4 vCPUs, summing to 65 s.", "BoltzTraP2, band interpolation and Boltzmann transport (8 atoms, 6 bands, 3,605 irreducible k-points): 76 s on 32 vCPUs (AMD EPYC).", "Together these used 87 vCPU-minutes."]}}